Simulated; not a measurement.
{"formula": "C9H10AgClN6O4", "space_group": "P-1", "property": "orbital make-up of the electronic states", "method": {"name": "r²SCAN+rVV10, with Löwdin's projections of the states", "program": "our DFT code", "known_error": "In our tests on 61 crystals, our DFT code and VASP agreed within 0.05 eV on a centre and 1 point on a share nine times in ten, but another choice of orbitals often changes a share by 10 to 60% of itself, and typically moves a centre by 0.1 eV, or by 0.3 for an early metal's d and 0.7 for a metal's p."}, "notes": ["Our DFT code projects the states on free atoms' orbitals, made orthogonal by Löwdin's method, and our own script averages over energy, so counts and shares are approximate.", "A shell's centre is the mean energy of the middle 80% of its filled states, over all its element's atoms, and its marks are the means around their 10% and 90% points. Its count includes its share of the bonds, so a formally empty shell has one too.", "What a shell has below the lowest energy that is counted, as in the 2s bands of N, O and F, is left out, so its count can be short.", "Energies are from the valence-band top, and states are counted down to −12 eV. A shell may have gaps between its marks, so its centre is a mean and needn't be a level. Weight in a distant band can pull a mark far out, and the centre too.", "The shares of the highest filled and the lowest empty state are means over any states that are degenerate with them. Those within 0.3 eV can differ, since a flatter band nearby can outweigh that state.", "The rest of the states lies in shells that aren't named, such as most elements' outer s, or in no orbital, as between the atoms. Most metals' empty p shells aren't projected on, so their neighbours' counts and shares take in part of that weight.", "The remaining notes are on the crystal's structure and ground state.", "r²SCAN+rVV10 puts Cu's and Ag's filled d levels too high, so such a compound's gap is typically 0.6 to 1.1 eV too narrow, and can close."], "structure": {"cell": {"a": 6.202, "b": 10.625, "c": 11.341, "alpha": 111.82, "beta": 99.64, "gamma": 91.47}, "sites": [["Ag", "2i", 0.1673, 0.1101, 0.093], ["C", "2i", 0.0606, 0.6351, 0.942], ["C", "2i", 0.1472, 0.1369, 0.394], ["C", "2i", 0.2573, 0.1195, 0.5085], ["C", "2i", 0.2764, 0.5316, 0.6046], ["C", "2i", 0.275, 0.8156, 0.0389], ["C", "2i", 0.3058, 0.1517, 0.8374], ["C", "2i", 0.4105, 0.6364, 0.7157], ["C", "2i", 0.41, 0.2812, 0.8927], ["C", "2i", 0.42, 0.0423, 0.8463], ["O", "2i", 0.0195, 0.3503, 0.7293], ["O", "2i", 0.2316, 0.8321, 0.2927], ["O", "2i", 0.2282, 0.7642, 0.469], ["O", "2i", 0.36, 0.621, 0.2845], ["N", "2i", 0.0623, 0.1526, 0.3024], ["N", "2i", 0.071, 0.7713, 0.973], ["N", "2i", 0.2433, 0.5897, 0.9834], ["N", "2i", 0.3724, 0.9422, 0.0929], ["N", "2i", 0.3804, 0.7056, 0.0454], ["N", "2i", 0.484, 0.2786, 0.1954], ["H", "2i", 0.0849, 0.4329, 0.1125], ["H", "2i", 0.2045, 0.5772, 0.5372], ["H", "2i", 0.1362, 0.1347, 0.7881], ["H", "2i", 0.1485, 0.486, 0.6359], ["H", "2i", 0.1866, 0.0272, 0.5139], ["H", "2i", 0.2426, 0.2079, 0.5942], ["H", "2i", 0.339, 0.3733, 0.8931], ["H", "2i", 0.3781, 0.4521, 0.5591], ["H", "2i", 0.3405, 0.9392, 0.8024], ["H", "2i", 0.4306, 0.1099, 0.5039], ["Cl", "2i", 0.2009, 0.7165, 0.3291]], "relaxed_in": "r²SCAN+rVV10", "starting_structure": "a measured one from the Crystallography Open Database"}, "values": {"filled_shells": {"Ag 4d": {"electrons_per_atom": 9.8, "centre_eV": -2.01, "lower_mark_eV": -4.3, "upper_mark_eV": -0.7}, "C 2p": {"electrons_per_atom": 2.5, "centre_eV": -5.74, "lower_mark_eV": -8.5, "upper_mark_eV": -2.5}, "O 2p": {"electrons_per_atom": 4.7, "centre_eV": -3.9, "lower_mark_eV": -8.6, "upper_mark_eV": -1.5}, "N 2p": {"electrons_per_atom": 3.3, "centre_eV": -4.67, "lower_mark_eV": -9.0, "upper_mark_eV": -1.9}, "H 1s": {"electrons_per_atom": 0.6, "centre_eV": -6.25, "lower_mark_eV": -8.4, "upper_mark_eV": -3.6}, "Cl 3p": {"electrons_per_atom": 1.4, "centre_eV": -8.46, "lower_mark_eV": -8.6, "upper_mark_eV": -6.8}}, "shares_within_0.3_eV_of_the_valence_band_top_percent": {"Ag 4d": 63, "N 2p": 21, "C 2p": 4, "H 1s": 1, "the rest": 12}, "shares_within_0.3_eV_of_the_conduction_band_bottom_percent": {"C 2p": 64, "N 2p": 30, "Ag 4d": 1, "the rest": 4}, "shares_of_the_highest_filled_state_percent": {"Ag 4d": 62, "N 2p": 21, "C 2p": 4, "H 1s": 1, "the rest": 12}, "shares_of_the_lowest_empty_state_percent": {"C 2p": 64, "N 2p": 29, "Ag 4d": 2, "the rest": 4}}, "ground_state": {"method": "r²SCAN+rVV10", "program": "our DFT code", "energy_above_hull_meV_per_atom": 532, "magnetic_order": "none"}, "notes_on_the_results": {"notes": ["The remaining notes are on the crystal's structure and ground state.", "Its volume ends 6% smaller than in the measured structure from which it began. The calculation leaves out thermal and zero-point expansion."]}, "run_times": {"this_property": ["Our DFT code, r²SCAN+rVV10 single point with density of states (62 atoms, 36 k-points, 324-point k-mesh for the density of states): 4.5 min on 16 vCPUs (Intel Xeon)."]}}